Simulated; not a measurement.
{"formula": "CuGe2P3", "space_group": "Cc", "property": "phonon spectrum", "method": {"name": "harmonic phonons by finite displacements in r²SCAN", "program": "The DFT code for the forces and phonopy 4.13 for the interpolation, with our own scripts for the force constants and sums", "known_error": "In our tests of r²SCAN on insulators without moments, the highest optical frequency at Γ, without any longitudinal shift, was typically 1.3% from the measured one (91 crystals) and the entropy at 298 K 1.2% (62), with nine in ten within about 6 and 4%, but one soft polar mode was 30% too low."}, "notes": ["The force constants are from frozen waves at 6 distinct wavevectors, on a superlattice that is at least 13 Å across.", "The LO–TO splitting is from Born charges and ε∞ found by perturbation theory with r²SCAN.", "The optical frequencies at Γ are without the shift of the longitudinal modes.", "The sums over the modes are given whether or not the crystal survives to each temperature, and leave out anharmonicity and thermal expansion.", "An instability between the calculated wavevectors could be missed, as could a weak one to a uniform strain.", "The Debye temperature is that of a Debye spectrum with the same mean frequency, and can lie far from the usual one, which rests on the sound waves.", "The dispersion's lines are in the reciprocal axes of the conventional cell, and run from Γ up to the wave that doubles the primitive cell. A point with * is interpolated, which is least sure for the lowest branches, and can make a real mode imaginary. At ζ = 0 the longitudinal modes have their shift for that direction.", "Wavevectors q are in the reciprocal axes of the conventional cell. After ≡ comes the shortest equivalent one."], "caution": "The crystal's structure or ground state is in some doubt; see the notes after the results.", "structure": {"cell": {"a": 6.535, "b": 11.348, "c": 6.549, "beta": 109.2}, "sites": [["Cu", "4a", 0, 0.0843, 0], ["Ge", "4a", 0.0035, 0.2477, 0.4945], ["Ge", "4a", 0.4824, 0.0823, 0.493], ["P", "4a", 0.1103, 0.078, 0.3638], ["P", "4a", 0.1195, 0.2469, 0.8781], ["P", "4a", 0.1354, 0.4179, 0.3748]], "relaxed_in": "r²SCAN", "starting_structure": "a calculated one from the Alexandria database"}, "values": {"has_imaginary_modes": false, "highest_frequency_cm-1": 405, "optical_frequencies_at_gamma_cm-1": [82, 84, 104, 111, 120, 125, 144, 145, 153, 154, 198, 201, 203, 205, 224, 325, 326, 329, 333, 336, 338, 343, 350, 352, 360, 361, 364, 370, 376, 381, 387, 393, 398], "highest_longitudinal_frequency_at_gamma_cm-1": 405, "frequencies_at_zone_boundary_cm-1": {"q = (0, 0, 1/2)": [66, 66, 70, 70, 111, 111, 121, 121, 147, 147, 151, 151, 160, 160, 201, 201, 206, 206, 323, 323, 329, 329, 339, 339, 349, 349, 355, 355, 362, 362, 377, 377, 380, 380, 401, 401], "q = (1, 0, 0) ≡ (0, 1, 0)": [75, 77, 87, 87, 102, 105, 110, 111, 125, 126, 144, 144, 151, 152, 201, 201, 215, 228, 320, 321, 332, 336, 336, 345, 351, 353, 360, 363, 367, 370, 375, 375, 383, 385, 391, 396], "q = (1/2, 1/2, 0)": [82, 85, 99, 103, 105, 110, 118, 124, 134, 136, 142, 146, 154, 163, 197, 201, 203, 204, 320, 325, 328, 331, 333, 339, 344, 350, 358, 362, 364, 367, 371, 376, 382, 387, 395, 402], "q = (1/2, 1/2, 1/2)": [84, 85, 89, 94, 105, 105, 112, 114, 116, 118, 131, 134, 168, 172, 188, 194, 219, 224, 321, 327, 329, 334, 342, 349, 351, 353, 360, 362, 366, 368, 375, 378, 383, 386, 393, 393], "q = (1, 0, 1/2) ≡ (0, 1, 1/2)": [100, 100, 104, 104, 108, 108, 118, 118, 121, 121, 140, 140, 176, 176, 187, 187, 203, 203, 325, 325, 329, 329, 339, 339, 349, 349, 359, 359, 364, 364, 376, 376, 382, 382, 398, 398]}, "dispersion_cm-1": {"(ζ, 0, 0)": {"ζ = 0": [0, 0, 0, 82, 84, 104, 111, 120, 125, 144, 145, 153, 154, 199, 201, 203, 205, 224, 325, 326, 329, 334, 336, 338, 343, 352, 352, 360, 361, 364, 372, 376, 381, 388, 393, 404], "ζ = 1/2*": [64, 74, 105, 105, 108, 116, 117, 122, 123, 138, 147, 149, 154, 180, 184, 202, 203, 207, 322, 323, 327, 331, 335, 338, 344, 350, 359, 360, 361, 366, 374, 376, 385, 386, 396, 401], "ζ = 1": [75, 77, 87, 87, 102, 105, 110, 111, 125, 126, 144, 144, 151, 152, 201, 201, 215, 228, 320, 321, 332, 336, 336, 345, 351, 353, 360, 363, 367, 370, 375, 375, 383, 385, 391, 396]}, "(0, ζ, 0)": {"ζ = 0": [0, 0, 0, 82, 84, 104, 111, 120, 125, 145, 145, 153, 154, 198, 201, 203, 205, 224, 325, 327, 329, 333, 336, 338, 343, 350, 352, 361, 362, 364, 370, 379, 382, 387, 397, 398], "ζ = 1/2*": [40, 59, 86, 96, 99, 104, 111, 114, 117, 128, 134, 137, 148, 187, 201, 205, 213, 224, 321, 325, 330, 336, 338, 347, 348, 352, 353, 356, 363, 370, 371, 378, 382, 388, 394, 397], "ζ = 1": [75, 77, 87, 87, 102, 105, 110, 111, 125, 126, 144, 144, 151, 152, 201, 201, 215, 228, 320, 321, 332, 336, 336, 345, 351, 353, 360, 363, 367, 370, 375, 375, 383, 385, 391, 396]}, "(0, 0, ζ)": {"ζ = 0": [0, 0, 0, 82, 84, 104, 112, 120, 125, 144, 145, 153, 154, 198, 201, 203, 205, 224, 325, 326, 329, 334, 337, 338, 343, 350, 355, 360, 361, 367, 374, 376, 381, 388, 393, 399], "ζ = 1/4*": [39, 40, 78, 81, 88, 111, 113, 121, 121, 145, 147, 150, 152, 198, 202, 203, 204, 212, 323, 326, 327, 331, 338, 340, 346, 349, 356, 359, 360, 366, 373, 376, 381, 386, 397, 400], "ζ = 1/2": [66, 66, 70, 70, 111, 111, 121, 121, 147, 147, 151, 151, 160, 160, 201, 201, 206, 206, 323, 323, 329, 329, 339, 339, 349, 349, 355, 355, 362, 362, 377, 377, 380, 380, 401, 401]}}, "density_of_states": {"bin_width_cm-1": 25, "percent_of_modes": [0, 1, 2, 8, 15, 9, 2, 5, 8, 0, 0, 0, 4, 16, 16, 13, 1]}, "mean_frequency_cm-1": 247, "mean_frequency_by_element_cm-1": {"Cu": 160, "Ge": 192, "P": 314}, "debye_temperature_of_the_mean_frequency_K": 475, "widest_gap_cm-1": 91, "branch_groups": [{"branches": 18, "range_cm-1": [0, 228], "kinetic_energy_percent": {"Ge": 52, "Cu": 30, "P": 18}}, {"branches": 18, "range_cm-1": [319, 405], "kinetic_energy_percent": {"P": 82, "Ge": 15}}], "zero_point_energy_meV_per_atom": 46.0, "vibrational_free_energy_meV_per_atom": {"50 K": 46, "100 K": 43, "200 K": 30, "298 K": 8, "600 K": -100, "1000 K": -302}, "vibrational_entropy_J_per_K_mol_atoms": {"50 K": 1.9, "100 K": 7.2, "200 K": 17.6, "298 K": 25.7, "600 K": 41.9, "1000 K": 54.4}, "isochoric_heat_capacity_J_per_K_mol_atoms": {"50 K": 4.5, "100 K": 11.0, "200 K": 18.8, "298 K": 21.8, "600 K": 24.1, "1000 K": 24.6}, "isochoric_specific_heat_at_298_K_J_per_g_K": 0.433, "mean_on_site_force_constant_N_per_m": {"Cu": 118, "Ge": 203, "P": 196}, "rms_displacement_along_one_axis_at_298_K_Å": {"Cu": 0.09, "Ge": 0.079, "P": 0.08}, "rms_displacement_along_one_axis_at_0_K_Å": {"Cu": 0.045, "Ge": 0.04, "P": 0.047}, "rms_displacement_by_axis_at_298_K_Å": {"Cu": {"a": 0.09, "b": 0.091, "c": 0.091}, "Ge": {"a": 0.079, "b": 0.079, "c": 0.08}, "P": {"a": 0.079, "b": 0.08, "c": 0.081}}}, "measured": ["Measured on CuGe2P3 (alloy, F-43m): Debye temperature 429 K (from elastic constants, quoted from the elastic-constant study of Tu Hailing et al.).", "Measured on CuGe2P3 (phase not stated): heat capacity 130 J/(mol K) (300 K)."], "ground_state": {"method": "r²SCAN", "program": "dft", "energy_above_hull_meV_per_atom": 0, "magnetic_order": "none"}, "notes_on_the_results": {"notes": ["The zone's boundary is listed only where a wave doubles the cell. The softest mode there has 46% of its kinetic energy on Ge, 28% on P and 26% on Cu. Cu moves furthest.", "The remaining notes are on the crystal's structure and ground state.", "In r²SCAN, a gap as narrow as this crystal's is often half the real one, or less."]}, "run_times": {"this_property": ["r²SCAN single point, 163 runs: from 12 s (12 atoms, 256 k-points) to 55 s (24 atoms, 128 k-points) on 16 vCPUs, summing to 94 min.", "r²SCAN DFPT permittivity and Born charges with their ground state (12 atoms, 192 k-points, 1,300-point k-mesh for the density and further k-points of its own for the field's response): 7.4 min on 16 vCPUs (AMD EPYC).", "phonopy, phonon spectrum and thermal properties from given force constants (12 atoms): 3 s on 4 vCPUs (AMD EPYC).", "phonopy, phonon density of states from given force constants (12 atoms): 2 s on 4 vCPUs (AMD EPYC).", "phonopy, phonon dispersion from given force constants (12 atoms): 2 s on 4 vCPUs (AMD EPYC).", "Together these used 27 vCPU-hours."]}}